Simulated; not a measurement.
{"material": "A free film of polar orthorhombic (Pca2₁) HfO2 with (011) faces, 8 layers of cations thick, at +3% biaxial strain, with 1 × (OH⁻ added on the polarisation's positive face and H⁺ added on its negative one) in the cell", "series": ["A free film of polar orthorhombic (Pca2₁) HfO2 with (011) faces, 8 layers of cations thick, with 1 × (OH⁻ added on the polarisation's positive face and H⁺ added on its negative one) in the cell. What changes is the strain.", "A free film of polar orthorhombic (Pca2₁) HfO2 with (011) faces, 8 layers of cations thick, at +3% biaxial strain. What changes is what cancels the polarisation's bound charge.", "A free film of a compound in the phase polar orthorhombic (Pca2₁) with (011) faces, 8 layers of cations thick, at +3% biaxial strain, with 1 × (OH⁻ added on the polarisation's positive face and H⁺ added on its negative one) in the cell. What changes is the compound."], "method": "Plane-wave PAW DFT in VASP 6.6.1, with static nuclei and a 600 eV cutoff, on a neutral periodic film of Hf16O33H2 with 14 Å of vacuum and a dipole correction. It was cut from the crystal's r²SCAN+rVV10 structure (indexed on a cell of 5.225, 5.015 and 5.038 Å at 90.0°, 90.0° and 90.0°), with a face of 5.381 × 7.322 Å at 90.0°. Energies are on a 2×1 k-mesh that is shifted off Γ. Levels are on a 2×2 one with Γ, which can miss a band's edge, and so are HSE06's energies, as differences from r²SCAN+rVV10's. One-shot HSE06 is HSE06's energy and levels on r²SCAN+rVV10's orbitals, without self-consistency. There is no vibrational energy, substrate or electrode. The learned potential PET-MAD, with an electrostatic term of ours, relaxed 792 arrangements of a face on 1 cut of the crystal, with the inside held, and then 44 whole films. It also relaxed 7 starts made from the forms that like films take at another thickness or strain, in a smaller cell or in a like compound. With steps from PET-MAD, r²SCAN+rVV10 relaxed 3 structures, and this is the lowest that keeps the phase. The others ended +0.22 and +0.23 eV from it. No larger cell was searched, and no other phase unless this film or a like one fell into it. Every atom was free, with no symmetry. The other functionals' values are single points on that structure and on its crystal's. By our own marks, a film keeps its phase if at most a twentieth of its middle layers' bonds break, as few are new, and as vectors they lie within 0.35 Å of the crystal's on average. A bond that moves by over 1.2 Å counts as broken.", "known_errors": ["We have no measured energy for this sort of ending.", "The crystals' ionisation energies in HSE06, one-shot or self-consistent, against 9 from photoemission on oxides and GaN: 7% off on average (our mark is 10%), and 3 are too large in size; the changes between them are 71% off (mark 50%), and 24 of 27 go the right way. This missed our marks.", "A search with twice the effort, from another seed, found a lower form, by over 0.02 J/m², in 3 of 34 films with an ending or moved ions that keep their phase. The largest gain was 0.09 J/m², or 8% of their mean surface energy.", "The records give the forms so found, but a film with no such start may have missed as much.", "With hydrogen on the faces, the levels depend on which of several nearly tied arrangements is lowest. In 33 of our first 94 watered films with several forms, those within 0.1 eV of each other differed by over 0.5 eV in the vacuum's step, and by up to 1.9 eV, or 30% of an ionisation energy.", "In PBEsol, Quantum ESPRESSO's energies for each area differ from VASP's by 1.1% on average, in 82 of our bare films.", "On average over the 348 of our bare HfO2 films that had both, one-shot HSE06 differs from self-consistent HSE06 by 0.3% in the energy for each area, +0.05 eV (+0.6%) in the ionisation energy and +0.13 eV (+2.5%) in the gap.", "Another code, our DFT code, with its own PAW files, puts the polar, antipolar and tetragonal crystals' r²SCAN+rVV10 energies over the monoclinic's within 2.1 meV per cation of VASP's, and within 3.5%."], "doubts": ["Some of these results are doubtful; see the notes after them."], "thickness_at_the_crystal's_density_nm": 1.39, "r²SCAN+rVV10_phase": "Of the 81 bonds that its middle has as cut, it has broken 0, and it has made 1 new. As vectors they lie 0.13 Å from the crystal's. The coordination there is 6.5. So it keeps its phase.", "energies": {"about": "The film's energy over that of its crystal under the same strain and the gases, for the area of its two faces, so it's their mean. The cell takes up 1 H2O, as free molecules at 0 K.", "surface_energy_J_per_m2": {"r²SCAN+rVV10": 1.487, "r²SCAN": 1.269, "PBEsol": 1.174, "LDA": 1.324, "one-shot HSE06": 1.169, "HSE06": 1.164, "spread_as_percent_of_the_main_value": 22}, "the_compound's_usual_phase": "monoclinic (P2₁/c)", "the_film's_energy_over_that_phase's_crystal_and_the_gases_meV_per_cation": {"r²SCAN+rVV10": 571.0, "r²SCAN": 507.5, "PBEsol": 485.7, "LDA": 559.3, "one-shot HSE06": 491.4, "HSE06": 490.6}, "its_own_crystal's_part_of_that_meV_per_cation": {"r²SCAN+rVV10": 113.9, "r²SCAN": 117.3, "PBEsol": 124.7, "LDA": 152.2, "one-shot HSE06": 132.1, "HSE06": 132.7}, "energy_of_the_change_from_the_bare_film_eV": {"for": "each pair of charges", "r²SCAN+rVV10": -1.497, "r²SCAN": -1.187, "PBEsol": -0.963, "LDA": -1.318, "one-shot HSE06": -0.818, "HSE06": -0.78, "methods_agree_on_the_sign": "yes"}}, "r²SCAN+rVV10_stress": {"about": "The film's stress beyond its crystal's, as the mean of its two faces. It's positive where a face would shrink, and x is along the cell's first axis.", "surface_stress_N_per_m": {"xx": -0.26, "yy": 3.52, "xy": -0.11}, "the_crystal's_own_GPa": {"xx": 10.92, "yy": 9.84, "xy": 0.01}}, "r²SCAN+rVV10_polarisation": {"the_crystal's_bound_charge_by_formal_charges": "0.76 e on each face of the cell (31 μC/cm²), positive on the bottom", "opposite_charge_of_the_moved_ions_e": 1, "cations'_mean_shift_against_the_anions_along_x_y_and_the_normal_A": {"in_the_crystal": [0.0, 0.194, -0.166], "in_the_film's_middle": [-0.003, 0.202, -0.199]}, "about_that_shift": "The film's is the crystal's, plus the mean change in each middle cation's offset from the centre of the 8 anions that are its nearest in the unstrained crystal.", "that_shift_in_the_middle_along_the_crystal's_as_percent_of_it": 111}, "levels_eV": {"the_top's_vacuum_over_the_bottom's": {"r²SCAN+rVV10": -1.8, "r²SCAN": -1.81, "PBEsol": -1.64, "LDA": -1.58, "HSE06": -1.99}, "about_the_edges": "Against the vacuum beside each face. The film's own edges are its last filled and first empty levels, wherever in the film they lie. The crystal's edges are those of the bulk, placed by the mean potential at the middle layers' cations, so they leave out surface states and confinement.", "the_film's_own_edges": {"r²SCAN+rVV10": {"top": {"ionisation_energy": 5.2, "electron_affinity": 1.52}, "bottom": {"ionisation_energy": 7.0, "electron_affinity": 3.32}, "gap": 3.68}, "one-shot HSE06": {"top": {"ionisation_energy": 5.95, "electron_affinity": 1.26}, "bottom": {"ionisation_energy": 7.75, "electron_affinity": 3.07}, "gap": 4.69}, "HSE06": {"top": {"ionisation_energy": 5.76, "electron_affinity": 1.32}, "bottom": {"ionisation_energy": 7.76, "electron_affinity": 3.31}, "gap": 4.44}}, "the_crystal's_edges": {"r²SCAN+rVV10": {"top": {"ionisation_energy": 5.78, "electron_affinity": 0.87}, "bottom": {"ionisation_energy": 7.59, "electron_affinity": 2.68}, "gap": 4.91}, "one-shot HSE06": {"top": {"ionisation_energy": 6.53, "electron_affinity": 0.35}, "bottom": {"ionisation_energy": 8.34, "electron_affinity": 2.16}, "gap": 6.18}, "HSE06": {"top": {"ionisation_energy": 6.42, "electron_affinity": 0.35}, "bottom": {"ionisation_energy": 8.41, "electron_affinity": 2.34}, "gap": 6.07}}}, "r²SCAN+rVV10_structure": {"about": "Coordinations are Hoppe's effective ones, with their weighted bond lengths. An anion's charge is Bader's, with its hydrogens'. A face's anions are those down to 1.2 Å under its outer layer of cations.", "space_group_within_0.05_A": "P1", "its_cut_leaves_two_like_faces": false, "the_crystal": {"coordination": 6.6, "bond_A": 2.142, "bader_charge_e": 2.67, "anions": ["4 O on 3 cations at 2.11 Å, -1.32 e", "4 O on 4 cations at 2.21 Å, -1.34 e"]}, "layers_of_cations_from_the_top": {"coordination": [5.2, 6.6, 6.4, 6.5, 6.5, 6.7, 6.5, 5.4], "bond_A": [2.09, 2.152, 2.138, 2.139, 2.143, 2.148, 2.151, 2.084], "bader_charge_e": [2.6, 2.68, 2.66, 2.67, 2.66, 2.66, 2.65, 2.61]}, "spacings_between_them_A": [1.505, 1.862, 1.669, 1.806, 1.663, 1.949, 1.322], "their_changes_from_the_crystal's_percent": [-13.4, 7.1, -4.0, 3.9, -4.3, 12.1, -23.9], "each_face's_anions_and_any_foreign_ones_inside": {"top": ["1 O on 2 cations at 2.07 Å, -1.32 e", "3 O on 3 cations at 2.13 Å, -1.32 e", "1 OH on 2 cations at 2.21 Å, -0.71 e"], "bottom": ["1 O on 2 cations at 1.99 Å, -1.25 e", "3 O on 3 cations at 2.12 Å, -1.30 e", "1 OH on 1 cation at 1.93 Å, -0.63 e"]}, "cell_A": [[5.381, 0.0, 0.0], [0.0, 7.322, 0.0], [0.0, 0.0, 29.5]], "fractional_positions": {"H": "0.9530 0.8968 0.7623; 0.0874 0.8589 0.2377", "O": "0.4013 0.9633 0.7521; 0.2658 0.4839 0.7385; 0.8644 0.8513 0.7363; 0.7212 0.4439 0.7289; 0.1190 0.1987 0.6936; 0.2125 0.7340 0.6782; 0.6346 0.1307 0.6770; 0.7114 0.7098 0.6687; 0.3556 0.4510 0.6355; 0.8528 0.3882 0.6223; 0.2674 0.9883 0.6201; 0.7697 0.9560 0.6089; 0.1254 0.7047 0.5755; 0.6340 0.6354 0.5610; 0.2206 0.2415 0.5606; 0.7243 0.2111 0.5514; 0.3719 0.9530 0.5195; 0.8639 0.8895 0.5008; 0.2870 0.4922 0.5007; 0.7773 0.4639 0.4939; 0.1295 0.2034 0.4610; 0.6275 0.1304 0.4419; 0.2354 0.7517 0.4417; 0.7359 0.7106 0.4320; 0.8522 0.3755 0.3937; 0.3233 0.4628 0.3917; 0.2634 0.0077 0.3809; 0.7585 0.9634 0.3703; 0.1681 0.7241 0.3330; 0.6847 0.6092 0.3322; 0.2561 0.2507 0.3202; 0.7796 0.2346 0.3167; 0.0195 0.9491 0.2575", "Hf": "0.4414 0.2220 0.7281; 0.5006 0.7052 0.7264; 0.0039 0.4781 0.6829; 0.9606 0.9572 0.6696; 0.4489 0.7239 0.6147; 0.5229 0.2174 0.6116; 0.9627 0.4633 0.5567; 0.0329 0.9849 0.5565; 0.4636 0.2265 0.4973; 0.5364 0.7200 0.4934; 0.0417 0.4961 0.4444; 0.9634 0.9740 0.4336; 0.4726 0.7371 0.3757; 0.5335 0.2239 0.3702; 0.0048 0.4658 0.3356; 0.0336 0.0187 0.3206"}}, "notes_on_the_results": {"doubts": ["The bare film leaves this phase, so the energy of the change from it includes that, and is only rough. "]}, "run_times": ["a crystal's r²SCAN+rVV10 relaxation in VASP, with steps from PET-MAD, 6 runs (12 atoms): 264 to 519 s each on 8 vCPUs (AMD EPYC).", "a crystal's r²SCAN+rVV10 relaxation in VASP, with steps from PET-MAD, 4 runs (12 to 24 atoms): 415 to 714 s each on 16 vCPUs (AMD EPYC, Intel Xeon).", "a search of the faces with the learned potential PET-MAD, 5 runs (48 to 51 atoms): 316 to 597 s each on 16 vCPUs (AMD EPYC, Intel Xeon).", "a film's r²SCAN+rVV10 relaxation in VASP, with steps from PET-MAD, 9 runs (48 to 51 atoms): 409 to 2,158 s each on 16 vCPUs (AMD EPYC, Intel Xeon).", "relaxations with the learned potential PET-MAD, 4 runs (48 to 51 atoms): 30 to 117 s each on 8 vCPUs (AMD EPYC, Intel Xeon).", "a film's single points in VASP, in r²SCAN+rVV10, r²SCAN, PBEsol and the LDA, with Bader's charges by critic2, 2 runs (48 to 51 atoms): 631 to 648 s each on 16 vCPUs (AMD EPYC).", "a film's one-shot HSE06 single point in VASP, after one in r²SCAN+rVV10, 2 runs (48 to 51 atoms): 816 to 860 s each on 16 vCPUs (AMD EPYC).", "a film's HSE06 single point in VASP, after one in r²SCAN+rVV10, 2 runs (48 to 51 atoms): 4,339 to 5,014 s each on 32 vCPUs (AMD EPYC, Intel Xeon).", "a crystal's single points in VASP, in r²SCAN+rVV10, r²SCAN, PBEsol and the LDA, with Bader's charges by critic2, 3 runs (12 atoms): 138 to 257 s each on 8 vCPUs (AMD EPYC, Intel Xeon).", "a crystal's one-shot HSE06 single point in VASP, after one in r²SCAN+rVV10, 4 runs (12 atoms): 124 to 205 s each on 8 vCPUs (AMD EPYC, Intel Xeon).", "a crystal's HSE06 single point in VASP, after one in r²SCAN+rVV10, 4 runs (12 atoms): 552 to 711 s each on 32 vCPUs (AMD EPYC, Intel Xeon).", "a crystal's single points in VASP, in r²SCAN+rVV10, r²SCAN, PBEsol and the LDA, with Bader's charges by critic2 (12 atoms): 176 s on 16 vCPUs (AMD EPYC).", "a molecule's r²SCAN+rVV10 relaxation in VASP, and its single points in the other functionals (3 atoms): 457 s on 16 vCPUs (AMD EPYC)."]}